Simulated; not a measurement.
{"property": "hyperfine couplings of a paramagnetic defect, as ESR and ENDOR would see them", "host": "monoclinic ZrO₂", "formula": "ZrO2", "defect": "C on a site of O next to Cl on a site of O", "symbol": "C_O–Cl_O", "charge": 0, "spin_S": "1/2", "lies_on": "site 1 of O's 2 kinds (4 Zr at a mean 2.21 Å in the crystal) and site 2 of O's 2 kinds (3 Zr at a mean 2.09 Å in the crystal)", "method": "Every coupling is calculated by DFT, and not measured, in the plane-wave PAW program VASP 6.6.1 (a patched build), with the tensors as in Szász, Hornos, Marsman and Gali (Phys. Rev. B 88, 075202). Each is under its method's name: the screened hybrid HSE06; DD-PBE0, an unscreened hybrid with a share of 1/ε∞ = 0.206 of exact exchange (with ε∞ from r²SCAN in our DFT code); the meta-GGA r²SCAN; or the GGA PBEsol. With less exact exchange a trapped carrier tends to spread further. The cell has 144 sites, on r²SCAN's lattice from our DFT code, with the Γ point alone, a cutoff of 400 eV and the PAW files C, Cl_GW, O and Zr_sv_GW. The starting structure and the spin came from an earlier search over sites, shapes and spins, in r²SCAN and HSE06 in our DFT code. HSE06 relaxed it at that spin, aiming at forces under 0.05 eV/Å. Each method was then made self-consistent at that one structure and spin, from HSE06's orbitals. The contact term includes VASP's perturbative term for the core's polarisation at C and O, which VASP finds with a GGA's potential in every method. It leaves out the frozen core's polarisation at Cl and Zr. The calculation is scalar-relativistic, with no spin–orbit coupling, and so has no g shift and no orbital term. It has no vibrations either. Nuclear spins, moments and abundances are from EasySpin's table, after Stone (IAEA INDC(NDS)-0658 and 0650).", "lab_check": "For nuclei other than transition-metal guests' own, the method passed its check against 73 measured couplings of 45 centres: HSE06's median error in a coupling's size was 7%, with 65 within 30%. DD-PBE0's was 7%, r²SCAN's 10% and PBEsol's 19%. HSE06's median error in 16 measured quadrupole couplings' sizes was 8%, and 58 of 71 centres had the point group of their source's model. Signs weren't checked, and many of the measured values were read from abstracts or from others' tables. Another 8 measured centres have no finished calculation.", "known_error": "In tests in HSE06 on a few centres, the largest coupling of the atom with the most spin changed by up to 7% in a cell twice as large (5 centres, in SiC, AlN, Si₃N₄ and HfO₂), by up to 3% with a higher cutoff and finer grids (9 centres), and by under 1% when relaxed further (10). In the first two of those tests, weaker couplings changed by up to 11% and 6%. All of those were at the Γ point. For five more centres in smaller cells of InGaZnO₄, In₂O₃ and ZnO, three of them at a mean-value point, the higher cutoff and finer grids changed none by over 4%. In narrower gaps the spin reaches further, and the errors are larger: for Se⁺ in Si, in PBEsol, 512 sites on a mesh changed the nearest Si's coupling by about 20%, and a weaker one by over a factor of two. Each PAW file was tested on a few small radicals or free ions, against all-electron X2C in PySCF in the same functional, with the coupling's operator by our own code. Each isotope below has VASP's error in a for the worst test with s-like spin, and for the worst with pure p or d spin, whose a comes from polarisation alone, where there was such a test. Those errors are percentages of the all-electron HSE06 value, and a positive one lies on the side away from zero. With p or d spin, much of r²SCAN's and PBEsol's difference from HSE06 in a is this error in the core's treatment, so b and the atoms' spins compare the functionals more fairly. The field gradients weren't tested in that way. Quadrupole couplings of B, Zn, Ga, Ge and In may be somewhat off. Searching 61 defects again, with three times the random moves, found a lower state at 7 of their 183 stable charges (4%).", "definitions": "Couplings are for H = S·A·I, with the state's whole spin S, and include the sign of the isotope's magnetic moment. The isotropic part a is the contact term. The axial part b is half of the dipolar principal value of largest size, so an axial tensor has a + 2b along its axis and a − b across it. At g = 2, 28.0 MHz splits a line by 1 mT. Vzz is the electric field gradient's principal value of largest size, and η is |Vxx − Vyy|/|Vzz|. In the methods other than HSE06, b and Vzz are from the principal values whose axes lie nearest to HSE06's. An atom's spin is the net spin, in electrons, of all the space that is nearer to it than to any other atom, so a vacancy's is shared among its neighbours. The parts by angular momentum are those within its PAW sphere, which misses much of a diffuse orbital and can take in some of a neighbour's. Places are in Å from the defect's middle. They and the axes are in the Cartesian frame of the primitive cell below. A small v is a vacancy.", "notes": ["In the search this charge was never the lowest, at any Fermi level in the gap, so it would be seen only out of equilibrium, as after light or irradiation.", "A list of an atom's neighbours stops at twelve, so more can lie within its range of lengths.", "A small a of Zr is rough, and wasn't used in finding the point group. The couplings were calculated with VASP's fine grid doubled. "], "structure_in_HSE06": {"in_words": "One C lies on a 4-fold site of O, with 4 Zr at 2.20 to 2.31 Å, 1 Cl at 2.49 Å and 4 O at 2.72 to 2.84 Å. One Cl lies 0.54 Å from a 3-fold site of O, with 3 Zr at 2.43 to 2.58 Å, 1 C at 2.49 Å and 8 O at 2.67 to 3.14 Å. Those two atoms are 2.49 Å apart.", "atoms_as_element_x_y_z_spin": ["C 0.99 0.38 0.65 0.66", "Cl -0.99 -0.38 -0.65 0.09", "Zr -0.43 -0.82 1.83 0.01", "Zr 1.76 1.89 2.07 0.09", "Zr 2.15 -1.16 -0.53 0.00", "Zr 0.19 1.70 -1.07 0.04", "Zr -3.23 -1.36 -0.53 0.01", "O -1.90 -2.84 -1.20 0.00", "O 0.71 3.08 0.40 0.00", "O -0.67 0.93 -3.02 0.00", "O 0.66 0.26 3.39 0.01", "O 1.62 0.34 -2.04 0.00", "O -2.25 -1.87 1.33 0.00", "O 0.63 -2.43 0.50 0.00", "O -3.63 0.23 -1.93 0.00"]}, "spin_on_all_atoms_by_element": {"HSE06": {"C": 0.66, "Cl": 0.09, "O": 0.09, "Zr": 0.16}, "DD-PBE0": {"C": 0.65, "Cl": 0.1, "O": 0.1, "Zr": 0.16}, "r²SCAN": {"C": 0.65, "Cl": 0.09, "O": 0.1, "Zr": 0.15}, "PBEsol": {"C": 0.6, "Cl": 0.11, "O": 0.13, "Zr": 0.16}}, "isotopes": {"¹³C": {"I": "1/2", "γ/2π_MHz/T": 10.708, "natural_abundance_percent": 1.07, "tests_on_radicals": {"with s-like spin": {"all_electron_a_in_HSE06_MHz": 288, "VASP's_error_percent": {"HSE06": 1, "r²SCAN": 9, "PBEsol": 5}}, "with pure p spin": {"all_electron_a_in_HSE06_MHz": 83.2, "VASP's_error_percent": {"HSE06": 5, "r²SCAN": 40, "PBEsol": 19}}, "VASP's_error_in_b_in_HSE06_percent": 3}}, "³⁵Cl": {"I": "3/2", "γ/2π_MHz/T": 4.177, "Q_barn": -0.0817, "natural_abundance_percent": 75.78, "tests_on_radicals": {"with s-like spin": {"all_electron_a_in_HSE06_MHz": 75.1, "VASP's_error_percent": {"HSE06": 2, "r²SCAN": -10, "PBEsol": 9}}, "with pure p spin": {"all_electron_a_in_HSE06_MHz": -17.0, "VASP's_error_percent": {"HSE06": -28, "r²SCAN": 82, "PBEsol": -97}}, "VASP's_error_in_b_in_HSE06_percent": 0}}, "⁹¹Zr": {"I": "5/2", "γ/2π_MHz/T": -3.975, "Q_barn": -0.176, "natural_abundance_percent": 11.22, "tests_on_radicals": {"with pure d spin": {"all_electron_a_in_HSE06_MHz": 241, "VASP's_error_percent": {"HSE06": 16, "r²SCAN": 58}}, "with s-like spin": {"all_electron_a_in_HSE06_MHz": -255, "VASP's_error_percent": {"HSE06": -12, "r²SCAN": -9, "PBEsol": -10}}, "VASP's_error_in_b_in_HSE06_percent": 0}}, "¹⁷O": {"I": "5/2", "γ/2π_MHz/T": -5.774, "Q_barn": -0.0256, "natural_abundance_percent": 0.038, "tests_on_radicals": {"with s-like spin": {"all_electron_a_in_HSE06_MHz": -275, "VASP's_error_percent": {"HSE06": 3, "r²SCAN": 15, "PBEsol": 6}}, "with pure p spin": {"all_electron_a_in_HSE06_MHz": -58.8, "VASP's_error_percent": {"HSE06": 5, "r²SCAN": 69, "PBEsol": 19}}, "VASP's_error_in_b_in_HSE06_percent": 2}}}, "about_the_shells": "No symmetry was imposed on the runs. The approximate point group has those of the crystal's operations that keep the nearby atoms within 0.07 Å (0.2 Å in a flexible network, if its bonds match), and the main spins and their couplings within 15%, in HSE06 or on a mesh if one was run. Spins and tensors are averaged over it, since the supercell and its k-point often have less symmetry than the defect. Where they split like nuclei by more than that, the group found is too low. A shell is the nuclei of one element that lie about as far from the defect's middle and whose principal values match within about 5% of the largest, by symmetry or by chance. Its values are their mean, and its place, neighbours and axis are those of one of them. Only the defect's own atoms, those with the most spin and the most strongly coupled are given, and none that lies nearly as close to the defect's image in the next cell. The values are for one frozen structure, whose spin can be gathered on fewer atoms than ESR finds. A real centre that hops or tunnels between like distortions shows their average, and one on another of the host's sites may differ.", "approximate_point_group": "C1", "shells": [{"nucleus": "¹³C", "count": 1, "role": "the defect's own and the one with the most spin in HSE06", "place_Å": "0.99 0.38 0.65", "neighbours": "4 Zr at 2.20 to 2.31 Å and 1 Cl at 2.49 Å", "spin_on_each_atom": {"HSE06": 0.655, "DD-PBE0": 0.649, "r²SCAN": 0.647, "PBEsol": 0.602}, "spin_in_its_sphere_in_HSE06": {"s": 0.015, "p": 0.325}, "isotropic_a_MHz": {"HSE06": 28.2, "DD-PBE0": 27.3, "r²SCAN": 79.8, "PBEsol": 34.5}, "core's_part_of_a_in_HSE06_MHz": -65.7, "axial_b_MHz": {"HSE06": 56.3, "DD-PBE0": 56.0, "r²SCAN": 58.1, "PBEsol": 51.1}, "principal_values_in_HSE06_MHz": [141, -28.5, -27.6], "axis_of_b_in_HSE06": "0.76 0.26 0.59"}, {"nucleus": "³⁵Cl", "count": 1, "role": "the defect's own", "place_Å": "-0.99 -0.38 -0.65", "from_the_nearest_atom_with_the_most_spin_Å": 2.49, "neighbours": "3 Zr at 2.43 to 2.58 Å, 1 C at 2.49 Å and 3 O at 2.67 to 2.78 Å", "spin_on_each_atom": {"HSE06": 0.093, "DD-PBE0": 0.095, "r²SCAN": 0.094, "PBEsol": 0.107}, "spin_in_its_sphere_in_HSE06": {"s": 0.008, "p": 0.058, "d": 0.009}, "isotropic_a_MHz": {"HSE06": 67.8, "DD-PBE0": 66.7, "r²SCAN": 71.3, "PBEsol": 62.0}, "axial_b_MHz": {"HSE06": 15.3, "DD-PBE0": 15.6, "r²SCAN": 15.3, "PBEsol": 17.8}, "principal_values_in_HSE06_MHz": [98.4, 52.6, 52.4], "axis_of_b_in_HSE06": "0.77 0.18 0.61", "quadrupole_coupling_eQVzz/h_MHz": {"HSE06": 13.0, "DD-PBE0": 13.0, "r²SCAN": 12.2, "PBEsol": 13.7}, "η_in_HSE06": 0.71}, {"nucleus": "⁹¹Zr", "count": 1, "place_Å": "1.76 1.89 2.07", "from_the_nearest_atom_with_the_most_spin_Å": 2.21, "neighbours": "6 O at 2.07 to 2.36 Å and 1 C at 2.21 Å", "spin_on_each_atom": {"HSE06": 0.092, "DD-PBE0": 0.092, "r²SCAN": 0.093, "PBEsol": 0.09}, "spin_in_its_sphere_in_HSE06": {"s": 0.021, "p": 0.009, "d": 0.055, "f": 0.002}, "isotropic_a_MHz": {"HSE06": -111, "DD-PBE0": -108, "r²SCAN": -105, "PBEsol": -97.8}, "axial_b_MHz": {"HSE06": -17.7, "DD-PBE0": -17.8, "r²SCAN": -18.1, "PBEsol": -18.4}, "principal_values_in_HSE06_MHz": [-146, -93.0, -92.9], "axis_of_b_in_HSE06": "0.11 0.71 0.69", "quadrupole_coupling_eQVzz/h_MHz": {"HSE06": -28.0, "DD-PBE0": -27.9, "r²SCAN": -26.7, "PBEsol": -27.1}, "η_in_HSE06": 0.65}, {"nucleus": "⁹¹Zr", "count": 1, "place_Å": "0.19 1.70 -1.07", "from_the_nearest_atom_with_the_most_spin_Å": 2.31, "neighbours": "5 O at 2.06 to 2.26 Å, 1 C at 2.31 Å and 1 Cl at 2.43 Å", "spin_on_each_atom": {"HSE06": 0.039, "DD-PBE0": 0.039, "r²SCAN": 0.036, "PBEsol": 0.034}, "spin_in_its_sphere_in_HSE06": {"s": 0.004, "p": 0.002, "d": 0.026, "f": 0.001}, "isotropic_a_MHz": {"HSE06": -12.3, "DD-PBE0": -11.4, "r²SCAN": -10.2, "PBEsol": -6.93}, "axial_b_MHz": {"HSE06": -4.37, "DD-PBE0": -4.31, "r²SCAN": -4.06, "PBEsol": -3.82}, "principal_values_in_HSE06_MHz": [-21.0, -9.08, -6.69], "axis_of_b_in_HSE06": "0.21 -0.49 0.85", "quadrupole_coupling_eQVzz/h_MHz": {"HSE06": -25.1, "DD-PBE0": -25.0, "r²SCAN": -24.2, "PBEsol": -24.0}, "η_in_HSE06": 0.58}, {"nucleus": "⁹¹Zr", "count": 1, "place_Å": "-3.23 -1.36 -0.53", "from_the_nearest_atom_with_the_most_spin_Å": 4.71, "neighbours": "6 O at 2.03 to 2.22 Å and 1 Cl at 2.44 Å", "spin_on_each_atom": {"HSE06": 0.012, "DD-PBE0": 0.012, "r²SCAN": 0.013, "PBEsol": 0.014}, "spin_in_its_sphere_in_HSE06": {"s": 0.003, "p": 0.001, "d": 0.005}, "isotropic_a_MHz": {"HSE06": -13.6, "DD-PBE0": -13.5, "r²SCAN": -12.9, "PBEsol": -13.7}, "axial_b_MHz": {"HSE06": -2.42, "DD-PBE0": -2.46, "r²SCAN": -2.48, "PBEsol": -2.83}, "principal_values_in_HSE06_MHz": [-18.4, -11.4, -11.0], "axis_of_b_in_HSE06": "0.87 0.47 -0.17", "quadrupole_coupling_eQVzz/h_MHz": {"HSE06": -23.5, "DD-PBE0": -23.4, "r²SCAN": -23.2, "PBEsol": -23.0}, "η_in_HSE06": 0.93}, {"nucleus": "¹⁷O", "count": 1, "place_Å": "0.66 0.26 3.39", "from_the_nearest_atom_with_the_most_spin_Å": 2.76, "neighbours": "4 Zr at 2.14 to 2.36 Å", "spin_on_each_atom": {"HSE06": 0.014, "DD-PBE0": 0.015, "r²SCAN": 0.016, "PBEsol": 0.019}, "spin_in_its_sphere_in_HSE06": {"s": 0.001, "p": 0.011}, "isotropic_a_MHz": {"HSE06": -4.99, "DD-PBE0": -4.88, "r²SCAN": -5.74, "PBEsol": -4.36}, "core's_part_of_a_in_HSE06_MHz": 1.92, "axial_b_MHz": {"HSE06": -2.57, "DD-PBE0": -2.64, "r²SCAN": -2.85, "PBEsol": -3.1}, "principal_values_in_HSE06_MHz": [-10.1, -2.54, -2.29], "axis_of_b_in_HSE06": "-0.06 0.48 0.88", "quadrupole_coupling_eQVzz/h_MHz": {"HSE06": -0.89, "DD-PBE0": -0.9, "r²SCAN": -0.93, "PBEsol": -0.92}, "η_in_HSE06": 0.65}, {"nucleus": "⁹¹Zr", "count": 1, "place_Å": "2.16 -1.16 -0.53", "from_the_nearest_atom_with_the_most_spin_Å": 2.27, "neighbours": "6 O at 2.09 to 2.23 Å, 1 C at 2.27 Å and 1 Cl at 3.24 Å", "spin_on_each_atom": {"HSE06": 0.005, "DD-PBE0": 0.005, "r²SCAN": 0.003, "PBEsol": 0.009}, "spin_in_its_sphere_in_HSE06": {"s": -0.001, "f": 0.001}, "isotropic_a_MHz": {"HSE06": 7.82, "DD-PBE0": 7.56, "r²SCAN": 9.11, "PBEsol": 5.46}, "axial_b_MHz": {"HSE06": -1.24, "DD-PBE0": -1.28, "r²SCAN": -1.44, "PBEsol": -1.53}, "principal_values_in_HSE06_MHz": [9.26, 8.86, 5.33], "axis_of_b_in_HSE06": "0.99 -0.08 0.15", "quadrupole_coupling_eQVzz/h_MHz": {"HSE06": 26.7, "DD-PBE0": 26.6, "r²SCAN": 25.7, "PBEsol": 25.5}, "η_in_HSE06": 0.68}, {"nucleus": "¹⁷O", "count": 1, "place_Å": "2.54 2.52 4.01", "from_the_nearest_atom_with_the_most_spin_Å": 4.27, "neighbours": "3 Zr at 2.04 to 2.18 Å", "spin_on_each_atom": {"HSE06": 0.012, "DD-PBE0": 0.013, "r²SCAN": 0.015, "PBEsol": 0.018}, "spin_in_its_sphere_in_HSE06": {"s": 0.001, "p": 0.01}, "isotropic_a_MHz": {"HSE06": -4.51, "DD-PBE0": -4.43, "r²SCAN": -5.49, "PBEsol": -3.98}, "core's_part_of_a_in_HSE06_MHz": 1.7, "axial_b_MHz": {"HSE06": -2.21, "DD-PBE0": -2.28, "r²SCAN": -2.62, "PBEsol": -2.89}, "principal_values_in_HSE06_MHz": [-8.94, -2.33, -2.27], "axis_of_b_in_HSE06": "0.39 -0.04 0.92", "quadrupole_coupling_eQVzz/h_MHz": {"HSE06": 0.53, "DD-PBE0": 0.48, "r²SCAN": 0.37, "PBEsol": 0.35}, "η_in_HSE06": 0.94}], "agreement_between_methods": {"about": "Each is against HSE06. The overlap is 1 − Σ|s − s′|/Σ(|s| + |s′|) over all atoms, and is 1 where their spins are the same. The counts and the mean are over the shells above that have a principal value of 5 MHz or more in HSE06, and the mean is of the changes' sizes, in the principal value whose axis lies nearest to that of HSE06's largest. DD-PBE0 has nearly HSE06's share of exact exchange in this host, so their agreement is little test.", "DD-PBE0": {"overlap_of_the_atoms'_spins": 0.99, "shells_with_the_same_sign_of_a": "8 of 8", "same_strongest_shell": true, "mean_change_in_the_largest_principal_value_percent": 1}, "r²SCAN": {"overlap_of_the_atoms'_spins": 0.99, "shells_with_the_same_sign_of_a": "8 of 8", "same_strongest_shell": false, "mean_change_in_the_largest_principal_value_percent": 14}, "PBEsol": {"overlap_of_the_atoms'_spins": 0.94, "shells_with_the_same_sign_of_a": "8 of 8", "same_strongest_shell": false, "mean_change_in_the_largest_principal_value_percent": 11}}, "host_crystal": {"space_group": "P2_1/c", "primitive_cell_Å": ["5.1534 0.0000 -0.0098", "0.0000 5.2249 0.0000", "-0.8617 0.0000 5.2606"], "supercell_matrix": [[-1, -2, -1], [1, -2, 1], [-2, 1, 1]], "nearest_image_Å": 12.5}, "run_times": ["a rough start in PBEsol or PBEsol+U, an HSE06 relaxation, and the couplings in HSE06 and then in the three other methods, in VASP (144 atoms): 8,333 s on 16 vCPUs (Intel Xeon)."]}